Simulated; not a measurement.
{"formula": "InS", "space_group": "Pnnm", "property": "point defect", "of": {"defect": "F on S's site"}, "method": {"name": "r²SCAN supercell at one k-point, searched from several starting structures in PBEsol, corrected for its size, and set against HSE06's band edges", "program": "VASP 6.6.1, with our DFT code for the band edges and the permittivity, and pydefect 0.10.1 for the correction", "known_error": "Twenty donors' levels were 0.15 eV from measured ones on average, but the seven deeper than 0.1 eV were 0.4 off and the worst 1.4; formation energies were 0.5 eV off for Schottky and Frenkel pairs, nearly all in halides, and a like calculation of neutral oxygen vacancies was 0.8 eV off."}, "notes": ["Charges from +1 to −1 were calculated, in a supercell of 48 atoms whose images lie 10.2 Å apart. There, at one mean-value k-point, away from Γ, VASP relaxed nine defect structures with PBEsol, and then, with r²SCAN, the best at each charge that the defect held. A relaxation stops, often at its first step in the second functional, once it is predicted to gain under 4 meV more in the first or 8 meV in the second, and that gain is counted. One that runs out of steps may have up to 50 meV left. The size correction (after Kumagai and Oba) uses a static permittivity of 12.7 to 15.5 by axis.", "Only the nearest neighbours are listed, so longer bonds may be left out.", "The remaining notes are on the crystal's structure and ground state.", "The gap in r²SCAN is typically 20 to 30% too narrow, by our tests."], "caution": "Some of these results are doubtful; see the notes after them.", "structure": {"cell": {"a": 4.703, "b": 10.658, "c": 3.964}, "sites": [["In", "4g", 0.124, 0.1194, 0], ["S", "4g", 0.0417, 0.6552, 0]], "relaxed_in": "r²SCAN", "starting_structure": "a measured one from the Crystallography Open Database"}, "values": {"host_band_gap_eV": 2.2, "stable_charges": [1, -1], "transition_levels": [{"charges": "+1/-1", "above_valence_band_eV": 1.72, "below_conduction_band_eV": 0.48}], "formation_energy_with_fermi_level_at_valence_band_top_eV": {"+1": -0.78, "-1": 2.66}, "formation_energy_with_fermi_level_in_mid_gap_eV": 0.32, "growth_for_these_energies": {"favours_the_defect": "most", "chemical_potentials_from_elements_at_0_K_eV": {"F": -3.75, "S": -1.4}, "in_equilibrium_with": ["elemental In", "solid InF₂ from Alexandria"]}}, "ground_state": {"method": "r²SCAN", "program": "our DFT code", "energy_above_hull_meV_per_atom": 0, "magnetic_order": "none"}, "notes_on_the_results": {"notes": ["Aligned by the mean electrostatic potential, HSE06's valence-band top lies 0.28 eV below r²SCAN's, and its conduction-band bottom 0.13 eV above r²SCAN's, whose gap is 1.79 eV with the supercell's settings. Unless it is said below, a deep level stays put while those edges move, so its depth changes by that edge's shift.", "The level (+1/−1) takes more than one electron at once (negative U), and there the charge 0 lies 0.45 eV higher by a hydrogen-like estimate.", "At a charge of +1, it has 3 In at 2.30 to 2.42 Å, where S had 3 In at 2.53 to 2.56 Å, and lies 0.6 Å off the site. At a charge of −1, it has 2 In at 2.14 to 2.34 Å, where S had 3 In at 2.53 to 2.56 Å, and lies 0.8 Å off the site.", "F₂ is taken as no richer than at 1000 K and 1 bar, and all else is at 0 K. With the Fermi level less than 0.78 eV above the valence-band top its energy is below zero, so it would form until it had pushed the Fermi level back.", "Another form of this crystal is 5 meV per atom lower, so this one may be unstable to a distortion that this supercell can't hold.", "The remaining notes are on the crystal's structure and ground state.", "Its volume ends 7% larger than in the measured structure from which it began, which is beyond the usual error."]}, "run_times": {"this_property": ["Our DFT code, r²SCAN single point (8 atoms, 48 k-points): 4 s on 4 vCPUs (AMD EPYC).", "Our DFT code, HSE06 single point with band energies (8 atoms, 64 k-points, bands at 6 k-points): 62 s on 16 vCPUs (AMD EPYC).", "Our DFT code, r²SCAN single point with band energies (8 atoms, 96 k-points, bands at 4 k-points): 6 s on 4 vCPUs (AMD EPYC).", "Our DFT code, r²SCAN DFPT Γ-point phonons, permittivity and Born charges with their ground state (8 atoms, 80 k-points, further k-points of its own for the field's response): 22 s on 16 vCPUs (AMD EPYC).", "pydefect, finite-size charge corrections, 8 runs: 2 to 3 s each on 4 vCPUs (AMD EPYC), summing to 20 s.", "Its runs, timed or not, include those on the perfect crystal, and any on an element, but not those behind its hull of competing phases."]}}